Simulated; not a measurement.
{"formula": "PbSnBr4", "space_group": "C2/m", "property": "refractive index and optical absorption", "method": {"name": "r²SCAN with spin–orbit coupling, by independent particles, with the shift that would give HSE06's gap without the coupling, and without excitons, local fields or phonons", "program": "dft", "known_error": "In our tests it missed 15 measured gaps of compounds of Tl, Pb or Bi by 0.4 eV on average, mostly too low, and eight refractive indices were 4% too high."}, "notes": ["Each transition is smeared by 0.1 eV, which limits how well an onset is placed.", "Local fields would lower the index and the absorption most for light polarised perpendicular to its layers. In our tests on four layered semiconductors, that index less the one within the layers was 0.2 to 0.6 too high, so a large birefringence may be half the real one, and a small one many times too small or of the wrong sign.", "In our tests on five halides of Tl or Pb, HSE06's gap with the coupling was 0.4 to 1.0 eV narrower than the measured one.", "The remaining notes are on the crystal's structure and ground state.", "Without spin–orbit coupling, the gap in r²SCAN+rVV10 of a halide of Tl or Pb is typically about 10% too narrow.", "With spin–orbit coupling a gap in r²SCAN+rVV10 is usually too narrow, so it needn't be nearer the real one than the gap without."], "values": {"refractive_index_at_long_wavelengths": 2.29, "electronic_permittivity": 5.26, "refractive_index_at_589_nm": 2.46, "refractive_index_at_589_nm_by_polarisation": {"perpendicular to the bc plane": 2.38, "along b": 2.49, "along c": 2.5}, "birefringence_at_long_wavelengths": 0.093, "birefringence_at_589_nm": 0.114, "abbe_number": null, "onset_of_direct_absorption_at_1_per_μm_eV": 2.78, "onset_above_band_gap_eV": 0.37, "onset_of_direct_absorption_at_10_per_μm_eV": 3.54, "direct_absorption_at_589_nm_per_μm": 0, "efficiency_of_an_ideal_solar_cell_0.5_μm_thick_by_direct_absorption_percent": 7.4}, "structure": {"cell": {"a": 14.687, "b": 4.35, "c": 7.53, "beta": 120.81}, "sites": [["Pb", "2a", 0, 0, 0], ["Sn", "2d", 0, 0.5, 0.5], ["Br", "4i", 0.1324, 0, 0.4701], ["Br", "4i", 0.3669, 0, 0.0381]], "relaxed_in": "r²SCAN+rVV10", "starting_structure": "a calculated one from the Alexandria database"}, "ground_state": {"method": "r²SCAN+rVV10", "program": "dft", "energy_above_hull_meV_per_atom": 48, "magnetic_order": "none"}, "notes_on_the_results": {"notes": ["Every transition is moved up by 0.44 eV, which without the coupling would make the least direct gap 2.87 eV, as in HSE06. The coupling narrows r²SCAN's least direct gap by 0.31 eV, to 2.12 eV, which the shift makes 2.57 eV. It narrows r²SCAN's band gap by 0.30 eV, and the same change turns the 2.70 eV in HSE06 into 2.41 eV.", "Some polarisation reaches 1 per μm at 2.67 eV, and at 2.91 eV all of them do, a spread of 0.24 eV. The first polarisation lies at 55° from a and the last along b, 90° apart.", "Up to 10 eV, the mean ε₂, smoothed by 0.1 eV, has a peak of 9.2 at 4.9 eV.", "The mean index rises by 0.1632 from 656 to 486 nm, for an Abbe number of 8.9, which doesn't count, since the crystal absorbs at or near those wavelengths.", "Sunlight (AM1.5G) offers 7.4 mA/cm² above the band gap of 2.41 eV, of which a film 500 nm thick on a mirror, with no reflection at its front, absorbs 3.8 by direct transitions. With only the radiative loss of a perfect absorber with that gap, a film's efficiency would be 7.4%.", "Without the coupling, by the same functional and shift, absorption would reach 1 per μm at 3.14 eV, which is 0.44 eV above its band gap of 2.70 eV; the spread between polarisations would be 0.45 eV; the index at 589 nm would be 2.39; the Abbe number would be 12.2; a film's efficiency would be 3.6%."]}, "run_times": {"this_property": ["r²SCAN single point, 2 runs (6 atoms): 8 s (48 k-points) and 19 s (200 k-points) on 4 vCPUs (Intel Xeon).", "r²SCAN single point with band energies, 3 runs (6 atoms, 48 k-points): from 9 s (bands at 15 k-points) to 24 s (bands at 91 k-points) on 4 vCPUs (Intel Xeon), summing to 44 s.", "HSE06 single point with band energies (6 atoms, 48 k-points, bands at 3 k-points): 6 s on 16 vCPUs (AMD EPYC).", "r²SCAN+SOC single point with band energies (6 atoms, 48 k-points, with a search for the band edges over many further k-points): 5 s on 16 vCPUs (AMD EPYC).", "r²SCAN+SOC single point with independent-particle optics (6 atoms, 108 k-points, 2,916-point k-mesh for the optics, 128 bands): 2.5 min on 16 vCPUs (AMD EPYC).", "r²SCAN single point with independent-particle optics (6 atoms, 108 k-points, 2,916-point k-mesh for the optics, 64 bands): 34 s on 16 vCPUs (Intel Xeon).", "r²SCAN single point with independent-particle optics (6 atoms, 96 k-points, 48-point k-mesh for the optics, 64 bands, k·p interpolation between the k-points): 39 s on 4 vCPUs (Intel Xeon).", "Together these used 59 vCPU-minutes."]}}